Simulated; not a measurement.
{"formula": "PbSe", "space_group": "Cmcm", "property": "shifts of the vibrations at Γ with pressure", "method": {"name": "harmonic modes at Γ, from force constants by displacements in r²SCAN+rVV10, in cells with 2% less and more volume, with the shape and atoms relaxed", "program": "The DFT code, with our own scripts for the modes and their slopes", "known_error": "In our tests on 14 insulators without moments, half of 62 measured slopes, all under 10 cm⁻¹ per GPa, were met within 0.4, and nine in ten within 1.1."}, "notes": ["A Grüneisen parameter is −d ln ν/d ln V, and a slope is that times the frequency over the bulk modulus, both at zero pressure and 0 K.", "Under 50 cm⁻¹ neither a Grüneisen parameter nor a slope counts as a value, since a small error in the forces can change them much.", "In our tests, two codes' Grüneisen parameters differed by up to 0.15 for lines above 170 cm⁻¹, and mostly by up to 0.4 for those from 90 to 150, and none under 90 was compared. For a line near 90 cm⁻¹ that pressure softens fast, they were −5.9 and −4.4.", "Polar modes are taken at their transverse frequencies.", "Wavevectors q are in the reciprocal axes of the conventional cell. After ≡ comes the shortest equivalent one.", "The vibrations are calculated without spin–orbit coupling, which can shift them with such heavy atoms.", "The remaining notes are on the crystal's structure and ground state.", "A real form can lie above another if it is made at high pressure or temperature. DFT can also misrank two forms, as r²SCAN puts rutile above anatase, and hcp Co above bcc.", "Without spin–orbit coupling, the gap in r²SCAN+rVV10 of a compound of Pb, Bi or Po can be far wider than the real one, as it is in PbTe and Bi₂Te₃.", "With spin–orbit coupling a gap in r²SCAN+rVV10 is usually too narrow, so it needn't be nearer the real one than the gap without."], "caution": "Some of these results are doubtful; see the notes after them.", "structure": {"cell": {"a": 4.276, "b": 11.998, "c": 4.431}, "sites": [["Pb", "4c", 0, 0.1284, 0.25], ["Se", "4c", 0, 0.3624, 0.25]], "relaxed_in": "r²SCAN+rVV10", "starting_structure": "a calculated one from the Materials Project"}, "values": {"highest_mode_slope_cm-1_per_GPa": 3.4, "highest_mode_gruneisen_parameter": 0.9, "least_gruneisen_parameter_of_modes_from_50_cm-1": -0.7, "modes": [{"frequency_cm-1": 19, "symmetry": "B1u", "allowed_in": "infrared", "gruneisen_parameter": null, "slope_cm-1_per_GPa": null, "kinetic_energy_and_motion": "Se 72%, Pb 28%; stretches Pb–Se"}, {"frequency_cm-1": 28, "symmetry": "B1g", "allowed_in": "Raman", "gruneisen_parameter": null, "slope_cm-1_per_GPa": null, "kinetic_energy_and_motion": "Pb 99%"}, {"frequency_cm-1": 39, "symmetry": "B3g", "allowed_in": "Raman", "gruneisen_parameter": null, "slope_cm-1_per_GPa": null, "kinetic_energy_and_motion": "Pb 97%"}, {"frequency_cm-1": 43, "symmetry": "B3u", "allowed_in": "infrared", "gruneisen_parameter": null, "slope_cm-1_per_GPa": null, "kinetic_energy_and_motion": "Se 72%, Pb 28%; stretches Pb–Se"}, {"frequency_cm-1": 58, "symmetry": "Ag", "allowed_in": "Raman", "gruneisen_parameter": 0.9, "slope_cm-1_per_GPa": 1.5, "kinetic_energy_and_motion": "Pb 77%, Se 23%"}, {"frequency_cm-1": 93, "symmetry": "B3g", "allowed_in": "Raman", "gruneisen_parameter": 2.1, "slope_cm-1_per_GPa": 5.5, "kinetic_energy_and_motion": "Se 97%; stretches Pb–Se"}, {"frequency_cm-1": 98, "symmetry": "B1g", "allowed_in": "Raman", "gruneisen_parameter": 2.0, "slope_cm-1_per_GPa": 5.6, "kinetic_energy_and_motion": "Se 99%; stretches Pb–Se"}, {"frequency_cm-1": 131, "symmetry": "B2u", "allowed_in": "infrared", "gruneisen_parameter": -0.7, "slope_cm-1_per_GPa": -2.7, "kinetic_energy_and_motion": "Se 72%, Pb 28%"}, {"frequency_cm-1": 144, "symmetry": "Ag", "allowed_in": "Raman", "gruneisen_parameter": 0.9, "slope_cm-1_per_GPa": 3.4, "kinetic_energy_and_motion": "Se 77%, Pb 23%"}], "bulk_modulus_GPa": 36, "percent_change_of_axes_for_1_percent_of_volume": {"a": 0.28, "b": 0.55, "c": 0.16}}, "measured": ["Measured on PbSe (rock salt, Fm-3m): bulk modulus 47.9 GPa (298 K, high-pressure neutron powder diffraction).", "Measured on PbSe (Fm-3m): bulk modulus 54.1 GPa (298 K).", "Measured on PbSe (Fm-3m): bulk modulus 54.1 GPa."], "ground_state": {"method": "r²SCAN+rVV10", "program": "dft", "energy_above_hull_meV_per_atom": 35, "magnetic_order": "none"}, "notes_on_the_results": {"notes": ["The line at 19 cm⁻¹ would turn imaginary within the range of volume, so its slope holds only close to the relaxed crystal.", "The lowest frequency is too near zero to tell whether the crystal would distort, since for such a vibration a real one under 20 cm⁻¹ can't be told from an imaginary one.", "Its harmonic spectrum, by frozen waves, has a mode of 11i cm⁻¹ at the zone-boundary point q = (1, 0, 0) ≡ (0, 1, 0), so the crystal may distort at 0 K, and all of this is for the undistorted structure.", "The remaining notes are on the crystal's structure and ground state.", "The crystal lies 35 meV per atom above another structure of this formula, a measured one (COD 9011360) in space group Fm-3m."]}, "run_times": {"this_property": ["r²SCAN+rVV10 relaxation in a fixed cell, 8 runs (4 atoms, 420 k-points): from 3 s (1 step) to 12 s (4 steps) on 16 vCPUs (AMD EPYC), summing to 56 s.", "r²SCAN+rVV10 finite-difference Γ-point phonons with their ground state, 4 runs (4 atoms): from 17 s (200 k-points) to 45 s (864 k-points) on 16 vCPUs (AMD EPYC), summing to 2.1 min.", "Together these used 48 vCPU-minutes."]}}